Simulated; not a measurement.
{"formula": "NaIn2I3", "space_group": "Immm", "property": "relaxed structure and formation energy", "method": {"name": "r²SCAN+rVV10", "program": "our DFT code"}, "notes": ["A learned potential took the relaxation's first steps, and DFT finished it. No distortion of lower symmetry was looked for, except any that an order of spins or orbitals brings, so the crystal may be unstable against one.", "The values with spin–orbit coupling rest on a further run, with no atom moved. All the others leave it out. In our tests on six compounds, our DFT code and VASP differed by 0.01 eV per atom on average in the coupling's effect on the formation energy.", "The hull is built from a list of measured and predicted phases of these elements, in the same method. Most of those were relaxed by a learned potential and then loosely by DFT, which in a few left the potential's cell as it was.", "A label such as I1 counts that element's sites, in the structure's order.", "The formation energy is relative to bcc Na, fcc In and solid I₂.", "Our list of phases has no other structure of this formula, so none was compared.", "The gap of a halide in r²SCAN+rVV10 is typically 25 to 35% too narrow, by our tests."], "values": {"formation_energy_eV_per_atom": -0.787, "energy_above_hull_meV_per_atom": 52, "cohesive_energy_eV_per_atom": 2.58, "band_gap_eV": 1.65, "gap_is_direct": false, "least_direct_gap_eV": 2.03, "density_g_per_cm3": 4.57, "volume_Å3_per_atom": 38.33, "magnetic_order": "none", "formation_energy_with_spin_orbit_eV_per_atom": -0.771, "band_gap_with_spin_orbit_eV": 1.59, "least_direct_gap_with_spin_orbit_eV": 1.99, "dimensions_of_bonding": 3, "is_polar": false, "nearest_neighbours_Å": {"Na–I": 3.19, "In–I": 3.39}, "neighbours": {"Na": "6 I (4 at 3.19 and 2 at 3.38 Å) [NaI₆ octahedron, angles 87 to 93°]", "In": "6 I (2 at 3.39, 2 at 3.40 and 2 at 3.53 Å) [InI₆ octahedron, angles 82 to 96°]", "I1": "2 Na at 3.38 Å and 4 In at 3.39 Å", "I2": "2 Na at 3.19 Å and 4 In (2 at 3.40 and 2 at 3.53 Å)"}, "lowest_mixture_of_other_formulas": [{"formula": "InI", "space_group": "Cmcm", "share_of_atoms": 0.667, "formation_energy_eV_per_atom": -0.522, "structure_is_from": "the Materials Project"}, {"formula": "NaI", "space_group": "Fm-3m", "share_of_atoms": 0.333, "formation_energy_eV_per_atom": -1.472, "structure_is_from": "the Materials Project"}], "energy_above_that_mixture_meV_per_atom": 52}, "structure": {"cell": {"a": 4.64, "b": 6.767, "c": 14.647}, "sites": [["Na", "2a", 0, 0, 0], ["In", "4i", 0, 0, 0.3313], ["I", "2d", 0.5, 0, 0.5], ["I", "4j", 0.5, 0, 0.1493]], "relaxed_in": "r²SCAN+rVV10", "before_relaxation": {"source": "a calculated one from the Alexandria database", "space_group": "Immm", "cell": {"a": 4.787, "b": 6.902, "c": 14.733}, "sites": [["Na", "2a", 0, 0, 0], ["In", "4i", 0, 0, 0.3322], ["I", "2d", 0.5, 0, 0.5], ["I", "4j", 0.5, 0, 0.1509]]}}, "notes_on_the_results": {"notes": ["Through its 6 I, Na shares edges with 2 Na and 10 In, and corners with 2 Na (Na–I–Na 180°) and 4 In. Through its 6 I, In shares edges with 5 Na and 7 In, and corners with 2 Na and 4 In (In–I–In 170 to 180°).", "The relaxed crystal is itself among the listed phases, one from Alexandria.", "No moments survive from a start with parallel spins.", "The band gap is indirect, from a point near k = (0, 0.55, 0) to the zone-boundary point k = (0.5, 0.5, 0). The least direct gap lies at the zone-boundary point k = (0.5, 0.5, 0). Here k is in the reciprocal axes of the conventional cell."], "on_the_method": {"known_error": "On compounds with a large volume per atom in our tests, it missed measured formation enthalpies by 0.06 eV per atom and volumes by 1.7% on average. Its competing phases and elements may have used any of our builds. Put on one zero, their energies agreed within 0.13 meV per atom in nine of ten, but about one magnetic run in fifty ended in another state."}}, "run_times": {"relaxation_and_ground_state": ["The learned potential PET-MAD, first guess at the structure, which DFT may not use (6 atoms): 11 s on 4 vCPUs (AMD EPYC).", "Our DFT code, r²SCAN+rVV10 single point, 2 runs (6 atoms): 6 s (24 k-points) and 15 s (48 k-points, spin-polarised) on 4 vCPUs (Intel Xeon).", "Our DFT code, r²SCAN+rVV10 relaxation (6 atoms, 48 k-points, 6 steps): 22 s on 4 vCPUs (Intel Xeon).", "Our DFT code, r²SCAN+rVV10 relaxation (6 atoms, 200 k-points, 5 steps): 8 s on 16 vCPUs (AMD EPYC).", "Our DFT code, r²SCAN+rVV10 single point with band energies, 3 runs (6 atoms, 48 k-points): from 14 s (bands at 44 k-points) to 19 s (bands at 63 k-points) on 4 vCPUs (Intel Xeon), summing to 47 s.", "Our DFT code, r²SCAN+rVV10+SOC single point with band energies (6 atoms, 24 k-points, bands at 10 k-points): 14 s on 4 vCPUs (Intel Xeon).", "Together these used 9.8 vCPU-minutes."]}}